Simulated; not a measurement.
{"formula": "Y3PdAg", "space_group": "P-1", "property": "electric field gradients and quadrupole couplings", "method": {"name": "r²SCAN", "program": "our DFT code", "known_error": "In our tests on 74 crystals, 83 quadrupole couplings of various elements lay typically 10% from the measured ones, and within 25% four times in five, though small ones can be far off."}, "notes": ["The gradients are for atoms at rest. Vzz is the tensor's principal value of largest size. A coupling is the size of eQVzz/h, for the isotope's tabulated quadrupole moment Q (Stone, IAEA, INDC(NDS)-0833, 2021). A site's number counts its element's sites in the structure's order.", "The gradient at Pd is what is left of large parts that cancel. In our repeats of gradients over 0.3 × 10²¹ V/m² that passed our other checks, our DFT code's and VASP's sizes differed by over a quarter at 3 of 36 sites of Pd and 12 of 55 of Pt."], "caution": "Some of these results are doubtful; see the notes after them.", "values": {"sites": {"Y1": {"Vzz_1e21_V_per_m2": 2.37, "asymmetry": 0.61}, "Y2": {"Vzz_1e21_V_per_m2": 6.76, "asymmetry": 0.58}, "Y3": {"Vzz_1e21_V_per_m2": 3.5, "asymmetry": 0.19}, "Pd": {"Vzz_1e21_V_per_m2": -8.4, "asymmetry": 0.42, "Vzz_axis": "at 51° to its shortest bond (to Y)", "isotope": "105Pd", "quadrupole_coupling_size_MHz": 134, "highest_NQR_line_MHz": 38.9}, "Ag": {"Vzz_1e21_V_per_m2": 7.64, "asymmetry": 0.23}}}, "structure": {"cell": {"a": 5.483, "b": 6.436, "c": 8.233, "alpha": 97.9, "beta": 100.7, "gamma": 113.45}, "sites": [["Y", "2i", 0.0506, 0.1825, 0.324], ["Y", "2i", 0.2997, 0.4648, 0.7408], ["Y", "2i", 0.3082, 0.8141, 0.1189], ["Pd", "2i", 0.2268, 0.2109, 0.0008], ["Ag", "2i", 0.3587, 0.7564, 0.4759]], "relaxed_in": "r²SCAN", "starting_structure": "a calculated one from the Alexandria database"}, "ground_state": {"method": "r²SCAN", "program": "our DFT code", "energy_above_hull_meV_per_atom": 91, "magnetic_order": "none"}, "notes_on_the_results": {"notes": ["By Löwdin's projections, Pd's d orbitals hold 9.28 electrons, and dxy + dx²−y² − (dxz + dyz)/2 − dz² is −0.03, with z along the axis of Vzz. These counts move charge from anions to cations, so they compare only between sites with like neighbours, and to about 0.03 electron. A positive imbalance makes Vzz more positive, but uneven p orbitals, which aren't counted, often outweigh it.", "At Y1, Y2, Y3 and Ag, a coarser mesh of k-points may change the gradient by up to a quarter, or by 0.04 × 10²¹ V/m² where it is small."]}, "run_times": {"this_property": ["Our DFT code, r²SCAN single point with electric field gradients, 2 runs (10 atoms): 31 s (840 k-points) and 75 s (1,755 k-points) on 16 vCPUs (AMD EPYC).", "Our DFT code, r²SCAN single point (10 atoms, 378 k-points): 28 s on 16 vCPUs (AMD EPYC).", "Together these used 36 vCPU-minutes."]}}